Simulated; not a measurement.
{"formula": "BaGe2P2", "space_group": "P4_2mc", "property": "point defect", "of": {"defect": "Se on P's site"}, "method": {"name": "r²SCAN supercell at one k-point, searched from several starting structures in PBEsol, corrected for its size, and set against HSE06's band edges", "program": "VASP 6.6.1, with our DFT code for the band edges and the permittivity, and pydefect 0.10.1 for the correction", "known_error": "Twenty donors' levels were 0.15 eV from measured ones on average, but the seven deeper than 0.1 eV were 0.4 off and the worst 1.4; formation energies were 0.5 eV off for Schottky and Frenkel pairs, nearly all in halides, and a like calculation of neutral oxygen vacancies was 0.8 eV off."}, "notes": ["Charges from +3 to −1 were calculated, in a supercell of 60 atoms whose images lie 10.8 Å apart. There, at one mean-value k-point, away from Γ, VASP relaxed twelve defect structures with PBEsol, and then, with r²SCAN, the best at each charge that the defect held. A relaxation stops, often at its first step in the second functional, once it is predicted to gain under 4 meV more in the first or 8 meV in the second, and that gain is counted. One that runs out of steps may have up to 50 meV left. The size correction (after Kumagai and Oba) uses a static permittivity of 16.9 to 19.1 by axis.", "Only the nearest neighbours are listed, so longer bonds may be left out."], "caution": "Some of these results are doubtful; see the notes after them.", "values": {"host_band_gap_eV": 1.25, "stable_charges": [1, 0], "transition_levels": [{"charges": "+1/0", "above_valence_band_eV": 1.24, "below_conduction_band_eV": 0.01, "kind": "shallow donor"}], "formation_energy_with_fermi_level_at_valence_band_top_eV": {"+1": 0.69, "0": 1.93}, "formation_energy_with_fermi_level_in_mid_gap_eV": 1.32, "growth_for_these_energies": {"favours_the_defect": "most", "chemical_potentials_from_elements_at_0_K_eV": {"Se": -2.03, "P": -0.2}, "in_equilibrium_with": ["elemental Ge", "solid BaP₃ from the Materials Project", "solid BaSe from the Materials Project"]}}, "structure": {"cell": {"a": 7.66, "c": 8.54}, "sites": [["Ba", "2a", 0, 0, 0], ["Ba", "2c", 0, 0.5, 0.0287], ["Ge", "4e", 0.1666, 0.5, 0.6174], ["Ge", "4e", 0.3321, 0.5, 0.369], ["P", "8f", 0.2349, 0.2503, 0.7588]], "relaxed_in": "r²SCAN", "starting_structure": "a measured one from the Crystallography Open Database"}, "ground_state": {"method": "r²SCAN", "program": "our DFT code", "energy_above_hull_meV_per_atom": 0, "magnetic_order": "none"}, "notes_on_the_results": {"notes": ["Aligned by the mean electrostatic potential, HSE06's valence-band top lies 0.25 eV below r²SCAN's, and its conduction-band bottom 0.20 eV above r²SCAN's, whose gap is 0.80 eV with the supercell's settings. Unless it is said below, a deep level stays put while those edges move, so its depth changes by that edge's shift.", "The level (+1/0) is shallow: no deeper state of its electron was found by a search that began in PBEsol, and a hydrogen-like model with a calculated band mass of 0.33 free-electron masses binds it by roughly 0.013 eV.", "At a charge of +1, it has 2 Ge at 2.47 Å, where P had 2 Ge at 2.32 Å.", "At a charge of −1 the extra electrons spread widely from each of the search's usual starting structures that settled in PBEsol, whose conduction band lies too low. So three distorted starting structures were relaxed again at a k-point where that band lies 0.40 eV higher. The lowest structure that kept those electrons localised gave no such state back at the usual k-point, with its atoms held. A DX centre isn't ruled out.", "The remaining notes are on the crystal's structure and ground state.", "At its size, the gap in r²SCAN is typically 20 to 40% too narrow, by our tests, and can be under half the real one."]}, "run_times": {"this_property": ["Our DFT code, r²SCAN single point (20 atoms, 3×3×3 k-mesh): 14 s on 4 vCPUs (AMD EPYC).", "Our DFT code, HSE06 single point with band energies (20 atoms, 32 k-points, bands at 2 k-points): 2.1 min on 32 vCPUs (AMD EPYC).", "Our DFT code, r²SCAN single point with band energies (20 atoms, 54 k-points, bands at 4 k-points): 35 s on 4 vCPUs (AMD EPYC).", "Our DFT code, r²SCAN DFPT Γ-point phonons, permittivity and Born charges with their ground state (20 atoms, 48 k-points, 192-point k-mesh for the density and further k-points of its own for the field's response): 12 min on 4 vCPUs (Intel Xeon 6975P-C).", "pydefect, finite-size charge corrections, 12 runs: 2 to 3 s each on 4 vCPUs (Intel Xeon), summing to 30 s.", "Its runs, timed or not, include those on the perfect crystal, and any on an element, but not those behind its hull of competing phases."]}}